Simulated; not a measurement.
{"formula": "LiInCr4S8", "space_group": "F-43m", "property": "Bader charges", "method": {"name": "r²SCAN, with Bader's analysis of the density", "program": "our DFT code", "known_error": "In our tests on over 100 crystals, our DFT code's and VASP's mean charges of an element differed by 0.01 e in the median, and by about 0.3 e at most, in perchlorates, where our DFT code's match a calculation with all the electrons."}, "notes": ["A Bader charge is not an oxidation state: in a salt it's usually smaller, and in an alloy it also counts how the atoms share the space.", "Our own script averages the atoms' charges, and gives any maximum of the density on a bond between two like atoms of a non-metal or metalloid to those atoms.", "The remaining notes are on the crystal's structure and ground state.", "r²SCAN can choose the wrong magnetic order, or give one to a crystal that really has none."], "caution": "The crystal's structure or ground state is in some doubt; see the notes after the results.", "values": {"mean_charges_e": {"Li": 0.88, "In": 1.37, "Cr": 1.42, "S": -0.99}, "mean_basin_volumes_Å3": {"Li": 3.6, "In": 18.9, "Cr": 9.8, "S": 25.3}}, "structure": {"cell": {"a": 10.188}, "sites": [["Li", "4a", 0, 0, 0], ["In", "4c", 0.25, 0.25, 0.25], ["Cr", "16e", 0.6295, 0.6295, 0.6295], ["S", "16e", 0.3892, 0.3892, 0.3892], ["S", "16e", 0.863, 0.863, 0.863]], "relaxed_in": "r²SCAN", "starting_structure": "a calculated one from the Materials Project"}, "ground_state": {"method": "r²SCAN", "program": "our DFT code", "energy_above_hull_meV_per_atom": 0, "magnetic_order": "ferromagnetic"}, "notes_on_the_results": {"notes": ["The remaining notes are on the crystal's structure and ground state.", "The gap depends on the magnetic order: on the k-points of the final runs in r²SCAN, an order with opposed spins at +5.9 meV per Cr has a gap about 0.7 eV wider than the given order's.", "Without a U, the gap in r²SCAN of a compound with moments on an open d shell can be several times too narrow."]}, "run_times": {"this_property": ["Our DFT code, r²SCAN single point with Bader charges (14 atoms, 6×6×6 k-mesh, spin-polarised): 71 s on 4 vCPUs (Intel Xeon)."]}}